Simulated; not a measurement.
{"material": "amorphous SiO₂/largely crystalline HfO₂ with an oxide layer of 50% Mg and 50% U", "family": "dipole layers between amorphous silica and largely crystalline hafnia", "design": {"dopant": "U", "codopant": "Mg", "share": 50}, "added_cations_1e14_per_cm2": {"Mg": 3.63, "U": 3.63}, "method": "Learned potentials made this structure. NEP89 quenched the two films, and PET-MAD relaxed them, and then, with every mass set to 25 u, melted the middle of the stack at 5000 K, held it at 3200 K for 4.5 ps, cooled it to 1400 K in 9 ps and then to 100 K, and relaxed it. r²SCAN at 500 eV (PAW, Γ point, dipole correction) then relaxed it for up to 12 steps, towards 0.12 eV/Å. Atoms tagged 0 stayed where the potentials put them, and those tagged 2 moved as one body. The undoped stacks' and crystalline oxides' values were calculated beforehand in the DFT code, with the same PAW files. A threshold shift is the vacuum step of a blank, which is the same stack with a layer of HfO₂, less this stack's.", "check_against_measurements": "This method missed its check: for six elements, differences between mean shifts were 0.32 V off, where 0.25 was allowed and predicting no change gives 0.44. That supports a large change's direction, and not its size. The other quantities are unchecked. No measured shift was compared for U.", "limits": "There is no silicon channel, gate metal or fixed charge, and the layer was put at the interface by hand. The potentials have no explicit long-range electrostatics. PET-MAD's energies favour large dipoles more than r²SCAN's do, so it probably exaggerates differences between layers. The slab's free faces can set its gap. The melt's height is fixed by an assumed volume for each oxide, which the added thickness mostly repeats.", "note": "This is one small glass. Its step scatters from glass to glass by 0.6 to 1.2 V, depending on the layer, so only the mean of many is a prediction. A state's shares are as the DFT code divides it among the atoms, and another division would give other shares.", "zero_of_the_shifts": "The blank only adds HfO₂ to HfO₂, which should shift nothing, yet its vacuum step lies 0.26 ± 0.05 V from that of the stack with no layer, for an unknown cause. So the zero of these shifts is unsure by about that much, and those from the blank were mostly more negative than the measured ones.", "threshold_shift_of_all_cells_V": {"mean": -0.366, "standard_error": 0.068, "cells": 126, "mean_from_the_stack_with_no_layer": -0.092}, "r2SCAN": {"vacuum_step_hafnia_less_silica_eV": -2.548, "slab_gap_eV": 0.615, "highest_filled_state_shares": {"Si": 0.03, "O": 0.94, "Hf": 0.0, "Mg": 0.01, "U": 0.01}, "lowest_empty_state_shares": {"Si": 0.0, "O": 0.09, "Hf": 0.0, "Mg": 0.0, "U": 0.91}, "threshold_shift_V": 0.764, "largest_force_left_eV_per_angstrom": 0.081, "dopants": {"Mg": {"effective_coordination_number": 4.37, "oxygen_bond_angstrom": 2.042, "share_of_its_oxygens_on_Si": 0.47, "share_of_its_oxygens_on_Hf": 0.47}, "U": {"effective_coordination_number": 4.6, "oxygen_bond_angstrom": 2.026, "share_of_its_oxygens_on_Si": 0.26, "share_of_its_oxygens_on_Hf": 0.53}}, "Si_O_Si_bridges": 41, "oxygens_on_one_Si": 15, "O_O_bonds": 0}, "structure_from_the_learned_potentials": {"cell_angstrom": [10.5, 10.5, 29.0], "elements": "Si Si Si O O Si O Si O O O O O Si O Si O Si O O O Si O O Si O O O O O Si Si Si O Si Si O Si O O O O Si O Si O O O O O Si Si O O O Si Si O O O Si O O Si O O O O O O O O O O Hf O Hf Hf Hf O O Hf O O O O O O Hf Hf O Hf Hf O O Hf Hf O O Hf Hf Hf O O O Hf O Hf O Hf Hf O O O O O Hf O O Hf O O O O O O O O O O Hf O O O O O Hf O O Hf O O O Hf Mg O O O U O U O Mg O O Mg U O O O O U O O O O O Mg", "tags": "011111111000010101011101111100100011001111100111110000000001000010010111211122221121122112212122121221212111221211121122111121211211222121222221111111111111111111111111", "positions_angstrom": [[6.223, 4.49, 6.373], [6.83, 4.702, 9.314], [8.38, 2.534, 10.575], [3.684, 2.743, 12.068], [5.748, 5.804, 9.832], [1.048, 5.631, 10.668], [0.855, 5.059, 9.156], [8.883, 6.56, 10.478], [8.988, 4.812, 14.387], [4.187, 0.811, 5.723], [7.568, 8.087, 5.824], [6.368, 3.982, 7.901], [7.666, 4.291, 5.625], [1.142, 8.521, 15.277], [9.73, 7.758, 7.306], [3.89, 1.202, 11.781], [4.166, 2.169, 7.917], [6.472, 1.499, 16.647], [9.373, 4.705, 7.56], [6.285, 5.887, 18.409], [9.667, 3.523, 18.277], [1.234, 10.194, 12.787], [4.89, 8.663, 6.178], [0.445, 2.287, 15.923], [3.394, 7.649, 17.014], [4.792, 8.486, 16.896], [8.236, 5.536, 9.401], [6.468, 9.344, 10.267], [3.679, 10.112, 8.016], [10.27, 10.38, 7.033], [7.281, 10.316, 9.257], [9.988, 9.17, 8.047], [6.169, 7.696, 6.633], [6.127, 0.39, 8.198], [6.179, 7.586, 9.97], [2.733, 3.974, 12.694], [9.416, 6.224, 5.276], [9.2, 7.764, 5.771], [9.619, 3.074, 9.708], [2.644, 0.353, 12.321], [5.246, 0.547, 12.468], [7.531, 7.273, 10.995], [0.808, 8.419, 10.19], [8.571, 9.499, 8.724], [10.389, 3.931, 8.572], [0.808, 5.155, 16.466], [7.851, 1.05, 10.157], [7.056, 3.479, 10.368], [1.718, 7.131, 10.575], [6.471, 5.577, 13.167], [9.216, 4.729, 5.93], [3.746, 9.859, 6.396], [6.428, 7.874, 8.257], [5.076, 3.48, 5.768], [2.205, 9.547, 5.856], [0.645, 10.102, 5.7], [0.906, 2.618, 6.03], [0.977, 9.071, 8.667], [0.717, 1.18, 5.228], [3.78, 5.077, 13.162], [3.995, 2.358, 6.297], [5.842, 6.102, 6.335], [2.51, 2.918, 5.905], [4.596, 0.791, 8.679], [4.223, 0.924, 10.218], [0.59, 2.769, 7.65], [10.373, 3.712, 5.354], [8.793, 2.388, 12.124], [10.183, 8.895, 5.005], [0.758, 9.718, 16.377], [8.612, 1.714, 14.676], [7.509, 9.858, 13.312], [9.806, 4.581, 22.173], [4.488, 5.917, 20.371], [8.089, 4.735, 18.724], [1.205, 8.396, 20.135], [1.057, 0.446, 22.466], [6.306, 8.354, 23.563], [2.802, 3.107, 23.565], [6.306, 9.828, 22.174], [6.572, 3.383, 18.398], [1.01, 9.862, 18.715], [6.305, 1.855, 21.98], [0.989, 0.656, 20.366], [9.646, 8.913, 18.903], [4.554, 1.811, 23.938], [1.055, 1.816, 23.938], [8.013, 1.291, 17.133], [6.372, 2.05, 19.889], [9.805, 3.109, 23.565], [2.807, 9.831, 22.18], [9.806, 2.114, 19.805], [6.302, 3.106, 23.565], [7.584, 6.905, 15.402], [1.056, 7.064, 23.939], [9.808, 8.358, 23.567], [4.573, 9.812, 18.7], [2.806, 1.858, 21.98], [4.506, 3.181, 19.695], [4.555, 0.444, 22.465], [4.553, 5.692, 22.459], [6.1, 7.215, 19.903], [6.308, 7.104, 21.976], [6.184, 0.432, 15.403], [8.051, 1.811, 23.936], [9.61, 5.98, 15.986], [3.415, 6.282, 17.928], [2.877, 1.992, 19.857], [8.056, 7.061, 23.932], [1.055, 5.697, 22.462], [9.984, 7.193, 19.833], [1.051, 4.258, 23.992], [10.193, 0.868, 18.16], [5.835, 2.883, 16.127], [2.676, 8.574, 18.184], [4.554, 4.252, 23.986], [1.016, 3.486, 17.349], [5.741, 0.932, 18.035], [9.811, 1.86, 21.982], [2.806, 8.356, 23.565], [2.84, 0.541, 18.485], [8.046, 0.757, 20.157], [10.022, 5.727, 11.335], [1.074, 5.902, 20.263], [8.054, 4.253, 23.988], [8.12, 3.312, 20.271], [9.808, 9.83, 22.178], [8.072, 6.221, 20.309], [1.604, 9.0, 13.821], [6.304, 4.578, 22.173], [2.77, 7.062, 19.874], [3.094, 3.353, 17.49], [4.557, 7.059, 23.932], [2.804, 7.108, 21.978], [9.816, 7.11, 21.979], [0.21, 0.635, 13.582], [8.054, 5.693, 22.461], [9.407, 6.268, 18.086], [2.802, 4.58, 22.177], [8.055, 0.442, 22.465], [4.558, 9.501, 23.99], [8.054, 9.502, 23.991], [1.058, 9.506, 23.995], [9.79, 0.76, 16.074], [4.894, 5.907, 11.875], [2.437, 7.641, 15.757], [5.451, 8.336, 14.054], [4.365, 8.399, 20.094], [4.803, 4.382, 17.735], [6.536, 8.932, 18.958], [7.145, 1.255, 13.332], [1.539, 3.438, 13.575], [5.724, 9.127, 12.145], [4.691, 0.652, 20.352], [9.827, 7.766, 9.951], [8.11, 10.056, 18.503], [6.696, 8.747, 15.357], [2.048, 4.617, 11.329], [1.246, 3.032, 19.456], [8.155, 9.368, 16.398], [0.719, 9.511, 11.373], [6.954, 4.828, 14.791], [5.095, 5.338, 16.055], [7.851, 4.666, 16.575], [10.328, 7.609, 15.191], [6.431, 2.955, 13.475], [4.956, 7.696, 11.083], [10.326, 2.626, 13.597]]}, "structure_after_r2SCAN": {"cell_angstrom": [10.5, 10.5, 29.0], "elements": "Si Si Si O O Si O Si O O O O O Si O Si O Si O O O Si O O Si O O O O O Si Si Si O Si Si O Si O O O O Si O Si O O O O O Si Si O O O Si Si O O O Si O O Si O O O O O O O O O O Hf O Hf Hf Hf O O Hf O O O O O O Hf Hf O Hf Hf O O Hf Hf O O Hf Hf Hf O O O Hf O Hf O Hf Hf O O O O O Hf O O Hf O O O O O O O O O O Hf O O O O O Hf O O Hf O O O Hf Mg O O O U O U O Mg O O Mg U O O O O U O O O O O Mg", "tags": "011111111000010101011101111100100011001111100111110000000001000010010111211122221121122112212122121221212111221211121122111121211211222121222221111111111111111111111111", "positions_angstrom": [[6.223, 4.49, 6.373], [6.857, 4.69, 9.3], [8.401, 2.51, 10.543], [3.852, 2.802, 12.018], [5.772, 5.778, 9.824], [1.054, 5.621, 10.686], [0.854, 5.043, 9.181], [8.883, 6.561, 10.485], [9.368, 4.518, 14.174], [4.187, 0.811, 5.723], [7.568, 8.087, 5.824], [6.368, 3.982, 7.901], [7.666, 4.291, 5.625], [1.544, 8.322, 15.072], [9.73, 7.758, 7.306], [3.968, 1.241, 11.778], [4.166, 2.169, 7.917], [6.856, 1.268, 16.461], [9.373, 4.705, 7.56], [6.71, 5.663, 18.177], [10.121, 3.331, 18.075], [1.37, 10.127, 12.746], [4.89, 8.663, 6.178], [0.645, 2.161, 15.72], [3.818, 7.419, 16.766], [5.233, 8.235, 16.67], [8.255, 5.538, 9.399], [6.466, 9.315, 10.257], [3.679, 10.112, 8.016], [10.27, 10.38, 7.033], [7.268, 10.297, 9.252], [9.988, 9.17, 8.047], [6.169, 7.696, 6.633], [6.127, 0.39, 8.198], [6.178, 7.557, 9.94], [2.838, 3.973, 12.671], [9.416, 6.224, 5.276], [9.2, 7.764, 5.771], [9.626, 3.036, 9.677], [2.631, 0.513, 12.278], [5.264, 0.485, 12.506], [7.516, 7.246, 11.009], [0.814, 8.405, 10.176], [8.571, 9.499, 8.724], [10.389, 3.931, 8.572], [1.212, 4.97, 16.266], [7.812, 1.011, 10.234], [7.095, 3.468, 10.359], [1.714, 7.12, 10.572], [6.673, 5.347, 13.069], [9.216, 4.729, 5.93], [3.746, 9.859, 6.396], [6.428, 7.874, 8.257], [5.076, 3.48, 5.768], [2.205, 9.547, 5.856], [0.645, 10.102, 5.7], [0.906, 2.618, 6.03], [0.977, 9.071, 8.667], [0.717, 1.18, 5.228], [3.842, 5.11, 13.148], [3.995, 2.358, 6.297], [5.842, 6.102, 6.335], [2.51, 2.918, 5.905], [4.596, 0.791, 8.679], [4.291, 0.909, 10.231], [0.59, 2.769, 7.65], [10.373, 3.712, 5.354], [8.905, 2.35, 12.073], [10.183, 8.895, 5.005], [1.149, 9.494, 16.185], [8.722, 1.601, 14.543], [7.707, 9.705, 13.154], [10.248, 4.346, 21.934], [4.927, 5.682, 20.116], [8.529, 4.507, 18.505], [1.64, 8.174, 19.878], [1.499, 0.211, 22.227], [6.748, 8.12, 23.324], [3.244, 2.873, 23.326], [6.748, 9.593, 21.935], [7.001, 3.17, 18.206], [1.426, 9.639, 18.449], [6.747, 1.621, 21.741], [1.435, 0.438, 20.12], [10.067, 8.687, 18.684], [4.996, 1.576, 23.699], [1.497, 1.581, 23.699], [8.389, 1.024, 16.948], [6.826, 1.805, 19.665], [10.247, 2.875, 23.326], [3.249, 9.596, 21.94], [10.259, 1.881, 19.553], [6.744, 2.872, 23.326], [7.983, 6.683, 15.115], [1.497, 6.829, 23.7], [10.25, 8.124, 23.328], [4.993, 9.575, 18.469], [3.248, 1.624, 21.741], [4.907, 2.955, 19.428], [4.997, 0.209, 22.226], [4.995, 5.458, 22.219], [6.537, 6.993, 19.667], [6.75, 6.87, 21.737], [6.47, 0.191, 15.253], [8.493, 1.577, 23.697], [10.012, 5.764, 15.755], [3.826, 6.049, 17.677], [3.298, 1.732, 19.627], [8.498, 6.826, 23.693], [1.496, 5.463, 22.223], [10.419, 6.968, 19.596], [1.493, 4.023, 23.753], [10.611, 0.644, 17.915], [6.23, 2.678, 15.968], [3.119, 8.345, 17.944], [4.996, 4.018, 23.747], [1.438, 3.28, 17.092], [6.125, 0.732, 17.847], [10.253, 1.626, 21.742], [3.248, 8.122, 23.326], [3.268, 0.31, 18.234], [8.472, 0.516, 19.927], [10.023, 5.73, 11.347], [1.515, 5.678, 20.017], [8.496, 4.019, 23.748], [8.563, 3.072, 20.042], [10.25, 9.596, 21.939], [8.506, 5.993, 20.074], [1.97, 8.917, 13.646], [6.746, 4.343, 21.934], [3.198, 6.842, 19.631], [3.534, 3.167, 17.195], [4.999, 6.824, 23.693], [3.246, 6.873, 21.739], [10.258, 6.875, 21.74], [0.298, 0.399, 13.689], [8.496, 5.458, 22.222], [9.816, 6.067, 17.842], [3.244, 4.346, 21.938], [8.497, 0.208, 22.226], [4.999, 9.266, 23.751], [8.496, 9.268, 23.752], [1.5, 9.272, 23.756], [10.124, 0.542, 15.769], [4.998, 5.856, 11.849], [2.855, 7.455, 15.514], [5.745, 8.094, 13.91], [4.802, 8.171, 19.868], [5.22, 4.163, 17.558], [6.966, 8.705, 18.711], [7.305, 1.103, 13.163], [1.71, 3.32, 13.563], [5.671, 9.074, 12.078], [5.114, 0.423, 20.124], [9.814, 7.788, 9.985], [8.546, 9.823, 18.271], [7.081, 8.526, 15.104], [2.045, 4.609, 11.364], [1.705, 2.802, 19.186], [8.577, 9.139, 16.083], [0.771, 9.509, 11.359], [7.304, 4.555, 14.613], [5.547, 5.129, 15.854], [8.279, 4.469, 16.373], [10.754, 7.378, 14.956], [6.525, 2.766, 13.295], [4.937, 7.646, 11.042], [10.405, 2.713, 13.585]]}, "run_times": ["melt and quench of 2 cells with the learned potential PET-MAD, 64 runs (168 atoms): 2,465 to 4,937 s each on 4 vCPUs (AMD EPYC, Intel Xeon).", "r²SCAN relaxation, 128 runs (168 atoms): 427 to 2,432 s each on 16 vCPUs (AMD EPYC, Intel Xeon).", "HSE06 single point, 4 runs (168 atoms): 837 to 1,033 s each on 16 vCPUs (AMD EPYC)."]}